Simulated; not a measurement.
{"formula": "DyAs", "space_group": "Fm-3m", "property": "relaxed structure and ground state", "method": {"name": "rev-vdW-DF2", "program": "VASP 6.6.1", "in_general": "The crystal is relaxed with density functional theory in VASP, a plane-wave PAW code, using rev-vdW-DF2, a nonlocal van der Waals functional, with spin. DFT starts from a learned potential's guess (PET-MAD or PET-OMat) where that lies near the starting structure, and from the starting structure too where the guess goes far. A few collinear magnetic orders are tried wherever a moment survives, and the relaxation keeps the starting symmetry unless such an order lowers it. All this is at 0 K, for perfectly ordered crystals, without zero-point energy, spin–orbit coupling or a Hubbard U. VASP gives the energies, forces and stresses, and our own optimiser moves the atoms and the cell, with the stress corrected for the finite cutoff.", "caveats": ["Holding 4f in the core can leave false steps in formation energy against La and Lu, which keep it in the valence. We haven't measured them in rev-vdW-DF2. A frozen 4f shell overstates the lanthanides' contraction. In our r²SCAN tests against measured cells, insulators' volumes were typically 2% too large with Pr or Nd and 1 to 2% too small with Dy to Tm, against 0.5% too large with Y, La or Lu.", "Our PAW files hold the 4f electrons of Dy in the core, as those of a trivalent ion, so its 4f moments and levels are left out unless a method treats that shell by name."]}, "notes": ["Dy is calculated as trivalent, with its 4f electrons held in the core, so their moment and levels are left out.", "Holding 4f in the core can leave false steps in formation energy against La and Lu, which keep it in the valence. We haven't measured them in rev-vdW-DF2. A frozen 4f shell overstates the lanthanides' contraction. In our r²SCAN tests against measured cells, insulators' volumes were typically 2% too large with Pr or Nd and 1 to 2% too small with Dy to Tm, against 0.5% too large with Y, La or Lu."], "structure": {"cell": {"a": 5.775}, "sites": [["Dy", "4a", 0, 0, 0], ["As", "4b", 0.5, 0.5, 0.5]], "relaxed_in": "rev-vdW-DF2", "starting_structure": "a measured one from the Crystallography Open Database", "before_relaxation": {"space_group": "Fm-3m", "cell": {"a": 5.78}, "sites": [["Dy", "4a", 0, 0, 0], ["As", "4b", 0.5, 0.5, 0.5]]}}, "values": {"volume_Å3_per_atom": 24.07, "density_g_per_cm3": 8.19, "formation_energy_eV_per_atom": -1.596, "band_gap_eV": 0.0, "magnetic_order_without_4f_moments": "none"}, "measured": ["Measured at an unlisted temperature: a = 5.780 Å (Wyckoff, Crystal Structures, volume 1, 1963; COD 9008623). The relaxed volume is 0.3% smaller."], "notes_on_the_results": {"notes": ["Relaxed DyAs: space group Fm-3m, 2 atoms in the primitive cell, 24.07 Å³ per atom, 8.19 g/cm³", "Neighbours: Dy has 6 As at 2.89 Å [DyAs₆ octahedron]. As has 6 Dy at 2.89 Å.", "Formation energy: −1.596 eV per atom, from hcp Dy (space group P6_3/mmc) and grey As (space group R-3m).", "Magnetism: no moments. No lower state came from starting with parallel spins. Dy's 4f moment is left out, since its 4f electrons are held in the core.", "Band gap (rev-vdW-DF2): none, so it is a metal. Its electrons could fill whole bands, but these overlap the next by at least 1.04 eV. The density of states at the Fermi level, averaged over about 0.1 eV, is 0.11 per eV per atom."]}, "run_times": {"this_calculation": ["VASP, rev-vdW-DF2 single point, 3 runs (2 atoms, light settings): from 10 s (5×5×5 k-mesh, spin-polarised) to 14 s (9×9×9 k-mesh, spin-polarised) on 16 vCPUs (Intel Xeon), summing to 36 s.", "The learned potential PET-OMat, finite-difference Hessian to precondition DFT's relaxation, 2 runs (2 atoms): 8 to 14 s each on 4 vCPUs (Intel Xeon).", "VASP, rev-vdW-DF2 relaxation, 2 runs (2 atoms, 3 steps): 44 s (13×13×13 k-mesh) and 47 s (1,024 k-points) on 16 vCPUs.", "VASP, rev-vdW-DF2 single point with band energies (2 atoms, 1,024 k-points, bands at 96 k-points): 24 s on 16 vCPUs (Intel Xeon).", "Together these used 42 vCPU-minutes."]}}